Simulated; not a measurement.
{"formula": "Ca2PdO4", "space_group": "Pbam", "property": "point defect", "of": {"defect": "La on Ca's site"}, "method": {"name": "DD-RSH-CAM supercell at one k-point, with the atoms held where r²SCAN left them after a search in PBEsol, and corrected for its size", "program": "VASP 6.6.1, with our DFT code for the band gap and the permittivities, and pydefect 0.10.1 for the correction", "known_error": "Seventeen donors' levels were 0.19 eV from measured ones on average, but the six deeper than 0.1 eV were 0.4 off and the worst 1.7."}, "notes": ["Charges from +1 to −1 were calculated, in a supercell of 84 atoms whose images lie 11.0 Å apart. There, at one mean-value k-point, away from Γ, VASP relaxed eleven defect structures with PBEsol, and then, with r²SCAN, the best at each charge that the defect held. A relaxation stops, often at its first step in the second functional, once it is predicted to gain under 4 meV more in the first or 8 meV in the second, and that gain is counted. One that runs out of steps may have up to 50 meV left. The size correction (after Kumagai and Oba) uses a static permittivity of 11.3 to 13.7 by axis.", "Only the nearest neighbours are listed, so longer bonds may be left out."], "caution": "Some of these results are doubtful; see the notes after them.", "values": {"host_band_gap_eV": 3.52, "stable_charges": [1, 0], "further_charges_may_be_stable": true, "transition_levels": [{"charges": "+1/0", "above_valence_band_eV": 2.13, "below_conduction_band_eV": 1.39}]}, "structure": {"cell": {"a": 5.756, "b": 9.422, "c": 3.204}, "sites": [["Ca", "4g", 0.0825, 0.3151, 0], ["Pd", "2b", 0, 0, 0.5], ["O", "4g", 0.213, 0.0488, 0], ["O", "4h", 0.1334, 0.8029, 0.5]], "relaxed_in": "r²SCAN", "starting_structure": "a calculated one from the Open Quantum Materials Database"}, "ground_state": {"method": "r²SCAN", "program": "our DFT code", "energy_above_hull_meV_per_atom": 0, "magnetic_order": "none"}, "notes_on_the_results": {"notes": ["VASP then ran DD-RSH-CAM on three of the defect's structures and on the perfect cell, with the atoms held. Those are the states that were stable in r²SCAN or might become so, with any other spin that lay lowest in PBEsol but that neither of the two could hold, and the hybrid hasn't tested any other charge. The valence-band top is the perfect cell's highest level, moved by r²SCAN's step from its k-point to the true top, and the gap of 3.5 eV is DD-RSH-CAM's by our DFT code. DD-RSH-CAM's share of exact exchange falls from 100% at short range to 18% at long range, which is the inverse of the crystal's electronic permittivity, and is half way between at 0.3 Å. Where a band edge is made of d levels whose shell isn't full, DD-RSH-CAM's gap can be far too wide: by 1 to 3 eV in the monoxides from MnO to NiO (Liu et al., 2020, J. Phys.: Condens. Matter 32, 015502). In our tests it is 0.7 eV too wide in TiO₂, whose shell is empty, and in LiCoO₂, whose cobalt has no moment, it is 6.5 eV where HSE06 gives 4.2.", "As the Fermi level rises through the gap, the defect's charge goes from +1 to 0. (+1/0) lies 2.13 eV above the valence-band top and 1.39 eV below the conduction-band bottom. No negative state was found to be stable in the gap (but no starting structure put a second electron into the first one's distortion).", "Counting from the valence-band top, the study from r²SCAN's energies, in HSE06's gap of 2.4 eV, has (+1/0) at 1.71 eV. That puts (+1/0) 0.73 eV below HSE06's conduction-band bottom. That study's energy at a charge of 0 isn't plain r²SCAN's, whose self-interaction tends to spread a carrier. The trapped electron's energy is taken from its orbital, as calculated in the same structure without that carrier.", "At a charge of +1, it has 7 O at 2.35 to 2.72 Å, where Ca had 7 O at 2.29 to 2.62 Å. At a charge of 0, with one unpaired electron and 57% of the atoms' spin on one Pd, it has 7 O at 2.34 to 2.73 Å, where Ca had 7 O at 2.29 to 2.62 Å.", "With self-interaction taken out, the study in r²SCAN traps an electron 0.73 eV from the conduction-band bottom, at a charge of 0. Methods can differ by half an eV or more on such a carrier, even on one structure.", "Where La has a partly filled d or f shell, its levels are less sure, since its structures and spins come from semilocal functionals, and a hybrid too can misplace such a shell. At a charge of −1 the extra electrons spread widely from each of the search's usual starting structures that settled in PBEsol, whose conduction band lies too low. A DX centre isn't ruled out.", "The remaining notes are on the crystal's structure and ground state.", "In our tests on compounds of Rh, Ir, Pd, Pt or Au with oxygen or a halogen, so narrow a gap in r²SCAN was typically 45 to 65% narrower than HSE06's, which may itself be too wide."]}, "run_times": {"this_property": ["Our DFT code, r²SCAN DFPT permittivity and Born charges with their ground state (14 atoms, 120 k-points, further k-points of its own for the field's response): 25 s on 16 vCPUs (AMD EPYC).", "Our DFT code, RPA@r²SCAN dielectric matrix at one q-point with its ground state (14 atoms, 4 k-points, 725 empty bands, 150 eV screening cutoff): 11 s on 16 vCPUs (AMD EPYC).", "Our DFT code, DD-RSH-CAM single point (14 atoms, 135 k-points): 67 s on 16 vCPUs (AMD EPYC).", "Our DFT code, DD-RSH-CAM's screened stand-in single point with band energies (14 atoms, 135 k-points, bands at 3 k-points): 96 s on 16 vCPUs (AMD EPYC).", "Our DFT code, r²SCAN single point (14 atoms, 60 k-points): 8 s on 4 vCPUs (AMD EPYC).", "Our DFT code, HSE06 single point with band energies (14 atoms, 135 k-points, bands at 3 k-points): 88 s on 16 vCPUs (AMD EPYC).", "Our DFT code, r²SCAN single point with band energies (14 atoms, 135 k-points, bands at 4 k-points): 10 s on 4 vCPUs (AMD EPYC).", "Our DFT code, r²SCAN DFPT Γ-point phonons, permittivity and Born charges with their ground state (14 atoms, 120 k-points, further k-points of its own for the field's response): 54 s on 16 vCPUs (AMD EPYC).", "pydefect, finite-size charge corrections, 18 runs: 2 s each on 4 vCPUs, summing to 36 s.", "Its runs, timed or not, include those on the perfect crystal, and the semilocal search for the defect's structures."]}}